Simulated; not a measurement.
{"formula": "CaPd3Sb", "space_group": "Imma", "property": "orbital make-up of the electronic states", "method": {"name": "r²SCAN, with Löwdin's projections of the states", "program": "our DFT code", "known_error": "In our tests on 61 crystals, our DFT code and VASP agreed within 0.05 eV on a centre and 1 point on a share nine times in ten, but another choice of orbitals often changes a share by 10 to 60% of itself, and typically moves a centre by 0.1 eV, or by 0.3 for an early metal's d and 0.7 for a metal's p."}, "notes": ["Our DFT code projects the states on free atoms' orbitals, made orthogonal by Löwdin's method, and our own script averages over energy, so counts and shares are approximate.", "A shell's centre is the mean energy of the middle 80% of its filled states, over all its element's atoms, and its marks are the means around their 10% and 90% points. Its count includes its share of the bonds, so a formally empty shell has one too.", "Energies are from the Fermi level, and states are counted down to −12 eV, or −17 for Sb 5s and Sb 5p. A shell may have gaps between its marks, so its centre is a mean and needn't be a level. Weight in a distant band can pull a mark far out, and the centre too.", "Densities of states are of both spins, and are converged to about 5%, except beside narrow peaks and in dips. Those at the Fermi level are averaged over about 0.1 eV, so beside a steep edge they take in its tail.", "The rest of the states lies in shells that aren't named, such as most elements' outer s, or in no orbital, as between the atoms. Most metals' empty p shells aren't projected on, so their neighbours' counts and shares take in part of that weight.", "The empty d shell of Ca is projected on for the shares, and not for the counts.", "The d shell of Ca is wide enough to take in part of the neighbours' states, so its weight at the Fermi level can be too high.", "These states are calculated without spin–orbit coupling, which would split Sb 5p."], "structure": {"cell": {"a": 5.518, "b": 7.957, "c": 9.02}, "sites": [["Ca", "4e", 0, 0.25, 0.4954], ["Pd", "4e", 0, 0.25, 0.8144], ["Pd", "8g", 0.25, 0.0581, 0.25], ["Sb", "4a", 0, 0, 0]], "relaxed_in": "r²SCAN", "starting_structure": "a calculated one from the Alexandria database"}, "values": {"filled_shells": {"Pd 4d": {"electrons_per_atom": 9.5, "centre_eV": -2.89, "lower_mark_eV": -4.5, "upper_mark_eV": -1.4}, "Sb 5s": {"electrons_per_atom": 1.6, "centre_eV": -10.17, "lower_mark_eV": -10.9, "upper_mark_eV": -4.3}, "Sb 5p": {"electrons_per_atom": 3.6, "centre_eV": -3.68, "lower_mark_eV": -5.7, "upper_mark_eV": -0.7}}, "states_at_the_fermi_level_per_eV_per_atom": 0.27, "mean_states_per_eV_per_atom_in_ranges_from_the_fermi_level": {"−1.5 to 0 eV": 0.63, "−0.3 to 0 eV": 0.28, "0 to 0.3 eV": 0.31, "0 to 1.5 eV": 0.4}, "shares_at_the_fermi_level_percent": {"Pd 4d": 35, "Sb 5p": 23, "Ca 3d": 10, "Sb 5s": 3, "the rest": 29}, "states_at_the_fermi_level_per_eV_per_atom_of_its_element": {"Ca 3d": 0.14, "Pd 4d": 0.16, "Sb 5s": 0.042, "Sb 5p": 0.31}}, "ground_state": {"method": "r²SCAN", "program": "our DFT code", "energy_above_hull_meV_per_atom": 84, "magnetic_order": "none"}, "notes_on_the_results": {"notes": ["Within 1.5 eV of the Fermi level the density of states, per eV and atom and averaged over about 0.1 eV, is highest (1.29) at the lower end of that range. Within 1.5 eV of the Fermi level it is lowest (0.25) at −0.05 eV."]}, "run_times": {"this_property": ["Our DFT code, r²SCAN single point with density of states, 2 runs (10 atoms, 8×8×8 k-mesh, 14×14×14 k-mesh for the density of states): 79 to 80 s each on 16 vCPUs (Intel Xeon).", "Of these, the runs added for the analysis of the shells (methods run: r²SCAN) used 21 vCPU-minutes.", "Of these, the runs added for the analysis of the Fermi level (methods run: r²SCAN) used 21 vCPU-minutes.", "A calculation may also rest on runs that weren't added for it."]}}